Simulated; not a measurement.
{"formula": "In3Sb2", "space_group": "P-3m1", "property": "orbital make-up of the electronic states", "method": {"name": "r²SCAN+rVV10, with Löwdin's projections of the states", "program": "our DFT code", "known_error": "In our tests on 61 crystals, our DFT code and VASP agreed within 0.05 eV on a centre and 1 point on a share nine times in ten, but another choice of orbitals often changes a share by 10 to 60% of itself, and typically moves a centre by 0.1 eV, or by 0.3 for an early metal's d and 0.7 for a metal's p."}, "notes": ["Our DFT code projects the states on free atoms' orbitals, made orthogonal by Löwdin's method, and our own script averages over energy, so counts and shares are approximate.", "A shell's centre is the mean energy of the middle 80% of its filled states, over all its element's atoms, and its marks are the means around their 10% and 90% points. Its count includes its share of the bonds, so a formally empty shell has one too.", "Energies are from the Fermi level, and states are counted down to −17 eV. A shell may have gaps between its marks, so its centre is a mean and needn't be a level. Weight in a distant band can pull a mark far out, and the centre too.", "Densities of states are of both spins, and are converged to about 5%, except beside narrow peaks and in dips. Those at the Fermi level are averaged over about 0.1 eV, so beside a steep edge they take in its tail.", "The rest of the states lies in shells that aren't named, such as most elements' outer s, or in no orbital, as between the atoms.", "These states are calculated without spin–orbit coupling, which would split In 5p and Sb 5p."], "structure": {"cell": {"a": 4.905, "c": 7.28}, "sites": [["In", "1a", 0, 0, 0], ["In", "2d", "1/3", "2/3", 0.3551], ["Sb", "2d", "1/3", "2/3", 0.772]], "relaxed_in": "r²SCAN+rVV10", "starting_structure": "a calculated one from the Alexandria database"}, "values": {"filled_shells": {"In 5s": {"electrons_per_atom": 1.4, "centre_eV": -4.66, "lower_mark_eV": -8.5, "upper_mark_eV": -0.9}, "In 5p": {"electrons_per_atom": 1.5, "centre_eV": null, "lower_mark_eV": null, "upper_mark_eV": -1.0}, "Sb 5s": {"electrons_per_atom": 1.6, "centre_eV": -9.35, "lower_mark_eV": -10.9, "upper_mark_eV": -4.1}, "Sb 5p": {"electrons_per_atom": 3.4, "centre_eV": -3.18, "lower_mark_eV": -6.2, "upper_mark_eV": -1.1}}, "states_at_the_fermi_level_per_eV_per_atom": 0.33, "mean_states_per_eV_per_atom_in_ranges_from_the_fermi_level": {"−1.5 to 0 eV": 0.37, "−0.3 to 0 eV": 0.32, "0 to 0.3 eV": 0.39, "0 to 1.5 eV": 0.42}, "shares_at_the_fermi_level_percent": {"In 5p": 35, "In 5s": 32, "Sb 5p": 22, "Sb 5s": 8, "the rest": 3}, "states_at_the_fermi_level_per_eV_per_atom_of_its_element": {"In 5s": 0.18, "In 5p": 0.2, "Sb 5s": 0.063, "Sb 5p": 0.18}}, "ground_state": {"method": "r²SCAN+rVV10", "program": "our DFT code", "energy_above_hull_meV_per_atom": 131, "magnetic_order": "none"}, "notes_on_the_results": {"notes": ["Part of In 5p lies far down, among the s bands, which pull its lower mark down to −10.2 eV, and can pull its centre too, which comes out at −4.33 eV, so neither is given as a value.", "Within 1.5 eV of the Fermi level the density of states, per eV and atom and averaged over about 0.1 eV, is highest (0.64) at the lower end of that range. Within 1.5 eV of the Fermi level it is lowest (0.17) at −0.65 eV."]}, "run_times": {"this_property": ["Our DFT code, r²SCAN+rVV10 single point with density of states (5 atoms, 405 k-points, 2,304-point k-mesh for the density of states): 11 s on 16 vCPUs (AMD EPYC)."]}}